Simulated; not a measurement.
{"conductor": "CuAl2 (θ phase)", "boundary": "Σ5 (310)[001] symmetric tilt boundary", "disorientation_deg": 36.9, "guest": "Zn in place of Al", "series": ["The resistance that guests add to the Σ5 (310)[001] symmetric tilt boundary of CuAl2 (θ phase)", "The resistance that Zn adds to conductors' grain boundaries"], "method": "Landauer transmission at zero bias between two semi-infinite perfect crystals, from plane-wave PAW DFT in our DFT code, in r²SCAN, PBEsol and LAK (the meta-GGA of Lebeda, Aschebrock and Kümmel), all on one structure. The junction's potential comes from a slab of 162 atoms, with about 15 Å or more of each crystal, k-points that span 38 Å or more, a Gaussian smearing of 0.1 eV and no search for lower electronic states. Each crystal's potential comes from a bulk run of its own. The plane waves fade out smoothly around 450 eV in r²SCAN, 360 eV in PBEsol and 570 eV in LAK. The conductance per area, G, is averaged over the electrons' energies at 300 K, with the atoms at rest, and is summed over 1,433 inequivalent k-points in r²SCAN, which the program refined. With G₁ and G₂ the perfect crystals' ballistic conductances, the specific resistance is 1/G − (1/G₁ + 1/G₂)/2, a formula that takes the arriving electrons' directions to be randomised. 1 fΩ m² is 10⁻¹⁵ Ω m². Those sizes and methods are of the cell with 2.2 guests per nm². The clean boundary has the same cutoffs, in its own repeat.", "structure_found_by": "The clean boundary is flat, ordered and at 0 K. 829 trials on interatomic potentials, ranked by the learned potential PET-MAD, proposed its forms, at the crystal's own composition. r²SCAN relaxed the best in a periodic bicrystal, whose boundaries are about 13 Å apart, and this is the lowest that ended soundly, or the simplest that ties with it. It was then set between two perfect crystals at r²SCAN's lattice, which were held at the offset of that bicrystal's grains, and r²SCAN relaxed the 21 Å between them again, in a slab with about 7 Å or more of each. At 1.1 guests per nm², a learned potential proposed the guest's sites, r²SCAN relaxed 11 of them, and the lowest sound one was taken. Each denser cell starts from that site in a smaller repeat, with no new search, so it needn't be the lowest form at its coverage, and whether it would form wasn't calculated. Every cell was relaxed as a bicrystal with guests at one of its two boundaries, whose grains could part and slide, and then between perfect crystals as the clean one was. The guests are an ordered array, and not a random one. The dilute guest had no moment over 0.1 μB, so no cell has spin.", "tests": "On 15 ordered grain boundaries in 11 conductors, 25 Å of each crystal in the slab changed the resistance by at most 0.5%. Relaxing a region about 10 Å thicker around each of those boundaries changed its resistance by at most 2%. As a second code, SIESTA with TBtrans repeated 200 of our smaller ordered boundaries in PBEsol, on the same structures and by the same formula. Of those, 95 had a guest, and 183 were drawn at random. It gave no result on 2 more. Our DFT code's whole resistance differed from SIESTA's by a median 1.3%, and by at most 20%. In seven null tests, in which the guest was the host's own atom in a shaken supercell, the resistance came within 1.5% of the clean boundary's, and our margin for a real change is twice that. Without the refined run, what the guests add in the main method moved by a median 0.2% of the clean boundary's resistance, and by at most 3%, in 51 cells of 19 cases. A null test at copper's coherent twin was then 3.6% off, so without that run the margin is 7% at a boundary that reflects under a tenth.", "lab_check": "We found no usable measurement of what a known amount of an impurity adds to a boundary's resistance. On elemental metals' clean boundaries this method missed its lab check, as in earlier studies, since real polycrystals resisted up to several times as much.", "doubts": ["Some of these results are doubtful; see the notes after them."], "the_dilute_site": {"about": "In r²SCAN, PBEsol and RPBE, on r²SCAN's structures, scaled to each method's lattice, at a fixed length and at 0 K. A negative energy favours the boundary over the guest's lowest such site in the bulk. In 20 tests, twice the area moved such an energy by about 0.04 eV on average (3 to 6% of the mean size), and by 0.2 eV at most. The lab check above isn't of these energies.", "sort": "in place of Al", "distance_from_the_boundary's_plane_A": 0.0, "segregation_energy_eV": {"r²SCAN": -0.23, "PBEsol": -0.24, "RPBE": -0.17}}, "by_coverage": [{"guests_per_nm2": 1.1, "guests'_spacing_along_their_rows_and_between_those_A": [9.6, 9.5], "doubts": ["Some of these results are doubtful; see the notes after them."], "results": {"r²SCAN": {"specific_resistance_fOhm_m2": 0.513, "conductance_per_fOhm_m2": 0.6275, "perfect_crystal's_ballistic_conductance_per_fOhm_m2": 0.926, "percent_of_channels_reflected": 32.2, "program's_estimate_of_the_k_sum's_error_in_the_conductance_percent": 0.7}, "PBEsol": {"specific_resistance_fOhm_m2": 0.457, "conductance_per_fOhm_m2": 0.6654, "perfect_crystal's_ballistic_conductance_per_fOhm_m2": 0.957, "percent_of_channels_reflected": 30.4, "program's_estimate_of_the_k_sum's_error_in_the_conductance_percent": 0.6}, "LAK": {"specific_resistance_fOhm_m2": 0.534, "conductance_per_fOhm_m2": 0.6121, "perfect_crystal's_ballistic_conductance_per_fOhm_m2": 0.909, "percent_of_channels_reflected": 32.7, "program's_estimate_of_the_k_sum's_error_in_the_conductance_percent": 0.6}}, "clean_boundary's_specific_resistance_fOhm_m2": {"r²SCAN": 0.502, "PBEsol": 0.447, "LAK": 0.524}, "added_resistance_fOhm_m2": {"r²SCAN": 0.011, "PBEsol": 0.01, "LAK": 0.01}, "added_as_percent_of_the_clean": {"r²SCAN": 2, "PBEsol": 2, "LAK": 2}, "agreement": "The change is within our margin of 3% in every method.", "in_r²SCAN": {"guest's_neighbours_within_1.25_times_its_shortest_bonds_A": {"Cu": [2.37, 2.37, 2.37, 2.37], "Al": [2.63, 2.64, 2.88, 2.88, 2.92, 2.92]}, "widening_over_the_clean_boundary_A": 0.0, "grains'_slide_from_the_start_A": 0.0, "largest_change_in_a_distance_under_3.5_A_from_the_start_A": 0.02, "guest's_Bader_charge_e": -0.31}, "notes_on_the_results": {"doubts": ["In r²SCAN and PBEsol and LAK this cell or the clean one lacks the second, refined self-consistent run, so their difference is less sure."]}}, {"guests_per_nm2": 2.2, "guests'_spacing_along_their_rows_and_between_those_A": [4.8, 9.5], "doubts": ["Some of these results are doubtful; see the notes after them."], "results": {"r²SCAN": {"specific_resistance_fOhm_m2": 0.517, "conductance_per_fOhm_m2": 0.6258, "perfect_crystal's_ballistic_conductance_per_fOhm_m2": 0.925, "percent_of_channels_reflected": 32.4, "program's_estimate_of_the_k_sum's_error_in_the_conductance_percent": 0.7}, "PBEsol": {"specific_resistance_fOhm_m2": 0.46, "conductance_per_fOhm_m2": 0.6639, "perfect_crystal's_ballistic_conductance_per_fOhm_m2": 0.956, "percent_of_channels_reflected": 30.6, "program's_estimate_of_the_k_sum's_error_in_the_conductance_percent": 0.7}, "LAK": {"specific_resistance_fOhm_m2": 0.537, "conductance_per_fOhm_m2": 0.6109, "perfect_crystal's_ballistic_conductance_per_fOhm_m2": 0.909, "percent_of_channels_reflected": 32.8, "program's_estimate_of_the_k_sum's_error_in_the_conductance_percent": 0.7}}, "clean_boundary's_specific_resistance_fOhm_m2": {"r²SCAN": 0.502, "PBEsol": 0.447, "LAK": 0.524}, "added_resistance_fOhm_m2": {"r²SCAN": 0.015, "PBEsol": 0.013, "LAK": 0.013}, "added_as_percent_of_the_clean": {"r²SCAN": 3, "PBEsol": 3, "LAK": 2}, "agreement": "The change is within our margin of 3% in every method.", "in_r²SCAN": {"guest's_neighbours_within_1.25_times_its_shortest_bonds_A": {"Cu": [2.41, 2.41, 2.41, 2.41], "Al": [2.57, 2.57, 2.74, 2.74, 2.91]}, "widening_over_the_clean_boundary_A": -0.04, "grains'_slide_from_the_start_A": 0.0, "largest_change_in_a_distance_under_3.5_A_from_the_start_A": 0.42, "guest's_Bader_charge_e": -0.46}, "notes_on_the_results": {"doubts": ["In r²SCAN and PBEsol and LAK this cell or the clean one lacks the second, refined self-consistent run, so their difference is less sure."]}}], "the_boundary": {"about": "In r²SCAN, for the clean boundary in the periodic bicrystal. A bond joins unlike atoms within 3.2 Å. An atom is disturbed if its neighbours lie, as a root mean square, over a tenth of the shortest bond from their places in either grain.", "lattice_constants_A": [6.001, 6.001, 4.8], "energy_J_m2": 0.273, "excess_volume_A3_per_A2": 0.07, "repeat's_area_A2": 45.5, "the_boundary's_plane_is": "a mirror", "disturbed_atoms_per_nm2": 22.0, "net_bonds_missing_per_nm2": 0.0, "shortest_distances_A": {"bicrystal": {"Al–Al": 2.64, "Al–Cu": 2.38, "Cu–Cu": 2.35}, "bulk": {"Al–Al": 2.7, "Al–Cu": 2.56, "Cu–Cu": 2.4}}}, "structure_at_2.2_guests_per_nm2": {"guest's_place_among_the_atoms_between_counted_from_0": 35, "repeat_in_the_plane_A": [[4.7997, 0.0, 0.0], [2.3999, 9.4891, 0.0]], "lower_crystal": {"fills_the_heights_below_A": 2.877, "vectors_A": [[4.7997, 0.0, 0.0], [-2.3999, 9.4891, 0.0], [-2.3999, 3.7956, 1.8978]], "atoms_A": [["Cu", 1.196, 2.854, 5.723], ["Cu", 3.595, 2.854, 5.723], ["Al", -0.004, -0.597, 7.881], ["Al", 2.395, 4.407, 7.361], ["Al", -0.004, 2.594, 7.966], ["Al", 2.395, 1.216, 7.277]]}, "atoms_between_A": [["Al", 4.795, 3.116, 3.48], ["Al", 4.795, 6.31, 3.556], ["Cu", 5.996, 8.548, 3.82], ["Cu", 3.594, 8.548, 3.82], ["Al", 2.395, 1.295, 4.088], ["Al", 2.395, 4.501, 4.171], ["Al", 2.395, 6.917, 5.377], ["Al", 4.795, 0.615, 5.46], ["Cu", 1.197, 2.854, 5.716], ["Cu", 3.594, 2.854, 5.716], ["Al", 4.795, 5.097, 5.977], ["Al", 4.795, 8.298, 6.066], ["Al", 2.395, 1.218, 7.277], ["Al", 2.396, 4.424, 7.329], ["Cu", 3.596, 6.661, 7.615], ["Cu", 5.995, 6.661, 7.615], ["Al", 2.395, 8.905, 7.869], ["Al", 4.795, 2.576, 7.952], ["Al", 4.795, 4.999, 9.141], ["Al", 4.795, 8.201, 9.257], ["Cu", 3.591, 0.946, 9.535], ["Cu", 1.2, 0.946, 9.535], ["Al", 2.395, 3.208, 9.724], ["Al", 2.396, 6.376, 9.839], ["Al", 4.795, 2.559, 11.049], ["Al", 2.395, 8.783, 11.079], ["Cu", 3.57, 4.756, 11.362], ["Cu", 1.221, 4.756, 11.362], ["Al", 4.795, 6.933, 11.693], ["Al", 2.395, 0.717, 11.813], ["Al", 2.395, 3.161, 13.322], ["Al", 2.396, 6.11, 13.322], ["Al", 4.795, 1.173, 13.322], ["Cu", 5.995, 8.44, 13.322], ["Cu", 3.596, 8.44, 13.322], ["Zn", 4.796, 4.081, 13.322], ["Al", 2.395, 0.717, 14.831], ["Al", 4.795, 6.933, 14.95], ["Cu", 1.221, 4.756, 15.281], ["Cu", 3.57, 4.756, 15.281], ["Al", 2.395, 8.782, 15.565], ["Al", 4.795, 2.559, 15.594], ["Al", 2.395, 6.376, 16.804], ["Al", 2.395, 3.208, 16.919], ["Cu", 1.2, 0.946, 17.109], ["Cu", 3.591, 0.946, 17.109], ["Al", 4.795, 8.2, 17.386], ["Al", 4.795, 4.999, 17.503], ["Al", 4.795, 2.575, 18.692], ["Al", 2.395, 8.904, 18.774], ["Cu", 5.995, 6.661, 19.028], ["Cu", 3.596, 6.661, 19.028], ["Al", 2.395, 4.423, 19.314], ["Al", 2.395, 1.218, 19.367], ["Al", 4.795, 8.297, 20.577], ["Al", 4.795, 5.097, 20.666], ["Cu", 3.594, 2.854, 20.927], ["Cu", 1.197, 2.854, 20.927], ["Al", 4.795, 0.614, 21.183], ["Al", 2.395, 6.917, 21.267], ["Al", 2.395, 4.5, 22.472], ["Al", 2.395, 1.294, 22.556], ["Cu", 3.594, 8.548, 22.823], ["Cu", 5.996, 8.548, 22.823], ["Al", 4.795, 6.309, 23.087], ["Al", 4.795, 3.115, 23.163]], "upper_crystal": {"fills_the_heights_above_A": 23.767, "vectors_A": [[-4.7997, 0.0, 0.0], [2.3999, -9.4891, 0.0], [2.3999, -3.7956, 1.8978]], "atoms_A": [["Cu", 1.195, 0.955, 17.124], ["Cu", -1.204, 0.955, 17.124], ["Al", 2.395, 4.407, 19.282], ["Al", -0.004, -0.598, 18.762], ["Al", 2.395, 1.215, 19.367], ["Al", -0.004, 2.593, 18.678]]}}, "notes_on_the_results": {"doubts": ["Its disturbed atoms lie in separate layers, or spread over more than 9 Å, so it may include a fault beside the named boundary, and its values are those of the whole."]}, "run_times": ["r²SCAN relaxation between two leads, in our DFT code (114 atoms): 16 s on one H200.", "r²SCAN relaxation of a bicrystal and its third vector, in our DFT code, 2 runs (84 to 168 atoms): 68 to 97 s each on 32 vCPUs (AMD EPYC 9755).", "r²SCAN relaxation of a bicrystal and its third vector, in our DFT code, 2 runs (84 to 168 atoms): 10 to 11 s each on one H100.", "r²SCAN relaxation between two leads, in our DFT code, 2 runs (114 to 228 atoms): 105 to 301 s each on 32 vCPUs (Intel Xeon 6975P-C, Intel Xeon Platinum 8488C).", "r²SCAN transmission in our DFT code, 2 runs (162 to 324 atoms): 82 to 454 s each on one H100.", "PBEsol transmission in our DFT code (324 atoms): 360 s on one H100.", "LAK transmission in our DFT code, 2 runs (162 to 324 atoms): 117 to 569 s each on one H100.", "PBEsol transmission in our DFT code, 2 runs (162 atoms): 914 to 1,525 s each on 32 vCPUs (AMD EPYC, AMD EPYC 9755).", "r²SCAN transmission in our DFT code (162 atoms): 2,021 s on 32 vCPUs (AMD EPYC).", "LAK transmission in our DFT code (162 atoms): 2,695 s on 32 vCPUs (AMD EPYC)."]}